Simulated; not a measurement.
{"formula": "DyAgSe2", "space_group": "P2_12_12_1", "property": "large polarons", "method": {"name": "r²SCAN, by Fröhlich's model and Feynman's solution of it, from the band masses, the Born charges and the vibrations at Γ", "program": "our DFT code", "known_error": "In our tests on six simple semiconductors and halides, the electrons' coupling lay within 20% of the value that follows from measurements in five (listed by Devreese, arXiv:cond-mat/0004497) and was half of it in CuCl (whose measured phonon we took from memory), and holes, edges of d or f bands and compounds of Pb, Bi or Po weren't tested; none of those tests used our PAW files with 4f in the core."}, "notes": ["Spin–orbit coupling is left out. Where an edge is made of the levels of Se, other than s levels, it can change that carrier's mass severalfold, and the other values change with the mass.", "With 4f held in the core, the band edges are those of the other electrons, and the real crystal may have a 4f level between them.", "Masses are in electron masses, at the polar phonons' energy from each band edge, and α is the Fröhlich coupling. The model leaves out short-range forces, which can trap a carrier whatever its α.", "The remaining notes are on the crystal's structure and ground state.", "A real form can lie above another if it is made at high pressure or temperature. DFT can also misrank two forms, as r²SCAN puts rutile above anatase, and hcp Co above bcc.", "Dy is calculated as trivalent, with its 4f electrons held in the core, so their moment and levels are left out. Its PAW file is pslibrary's, regenerated with an added f projector that was set by agreement with VASP.", "r²SCAN puts Cu's and Ag's filled d levels too high, so such a compound's gap is typically 0.6 to 1.1 eV too narrow, and can close."], "values": {"electron_frohlich_coupling": 1.61, "electron_polaron_binding_meV": 38, "electron_polaron_mass_m_e": 1.3, "hole_frohlich_coupling": 1.31, "hole_polaron_binding_meV": 31, "hole_polaron_mass_m_e": 0.72, "mean_longitudinal_polar_phonon_meV": 23}, "structure": {"cell": {"a": 4.233, "b": 6.807, "c": 13.758}, "sites": [["Ag", "4a", 0.0056, 0.2061, 0.3739], ["Dy", "4a", 0.2268, 0.7058, 0.3724], ["Se", "4a", 0.2276, 0.5893, 0.7261], ["Se", "4a", 0.2328, 0.9906, 0.526]], "relaxed_in": "r²SCAN", "starting_structure": "a calculated one from the Materials Project"}, "ground_state": {"method": "r²SCAN", "program": "our DFT code", "energy_above_hull_meV_per_atom": 10, "magnetic_order_without_4f_moments": "none"}, "notes_on_the_results": {"notes": ["ε∞ is 7.74 and ε₀ is 16.9, and 1/ε∞ − 1/ε₀, as a mean over directions, is 0.0700. The longitudinal polar modes that screen most lie between 20 and 26 meV.", "Electrons, at Γ: the conductivity mass is 0.92, and α uses ⟨√m⟩² = 0.92, over 2 bands. Summed over the polar modes, α is 1.61, and with a mean phonon of 23 meV the length √(ħ/2mω) is 13.4 Å. The polaron is bound by 38.3 meV, and its mass is 1.3. With the band's anisotropy, the coupling is taken to add to the polaron's mass as α = 1.93 would in a round band. The bands' mixing, which is left out, would make the polaron heavier. By direction and band, the masses run from about 0.15 to 2.6 or more, so one mass stands for them only roughly.", "Holes, at Γ: the conductivity mass is 0.57, and α uses ⟨√m⟩² = 0.58. Summed over the polar modes, α is 1.31, and with a mean phonon of 23 meV the length √(ħ/2mω) is 16.9 Å. The polaron is bound by 30.8 meV, and its mass is 0.72.", "The remaining notes are on the crystal's structure and ground state.", "The crystal lies 10 meV per atom above another structure of this formula, one built by analogy with a form of DyAgTe₂, in space group P-42_1m."]}, "run_times": {"this_property": ["Our DFT code, r²SCAN DFPT Γ-point phonons, permittivity and Born charges with their ground state (16 atoms, 48 k-points, 960-point k-mesh for the field's response in a reduced basis): 24 min on 16 vCPUs (Intel Xeon).", "Our DFT code, r²SCAN single point with band energies (16 atoms, 24 k-points, bands at 56 k-points): 16 s on 16 vCPUs (AMD EPYC).", "Together these used 6.4 vCPU-hours."]}}